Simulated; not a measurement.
{"formula": "BaSr3Co4O12", "space_group": "P1", "property": "magnetic ordering temperature, exchange couplings and magnons", "method": {"name": "r²SCAN+U (U = 2.3 eV on Co) fit to collinear orders' energies, with a classical Monte Carlo", "program": "The DFT code and UppASD 6.0.2", "known_error": "On oxides and fluorides with a U it was mostly too low, and came within a quarter of the measured ordering temperature for 7 of 9 in our first test but only 1 of 11 in a second, where it gave 0.1 to 2 times the measured one, and it was far too high for a ferromagnetic iodide."}, "notes": ["These values belong to the calculated collinear order, which may well not be the real one, and another order would have others.", "The couplings are from the energies of collinear orders, with the relaxed crystal held. 23 runs were made, in cells of up to 80 atoms. The k-meshes have 12 to 24 points.", "The Curie–Weiss temperature is much rougher than an ordering temperature, and can have the wrong sign where couplings compete.", "A coupling's neighbours are the number of such pairs that an atom of its first site has, on average.", "With the same couplings, quantum spins S would have mean-field and Curie–Weiss temperatures (S + 1)/S times as large as these classical ones.", "With a U the couplings and magnons may still be too strong. Classical spins order too low, which can hide that in the temperature.", "An element's sites are numbered as they come in the structure.", "The remaining notes are on the crystal's structure and ground state.", "In our tests on oxides, the gap in r²SCAN with a U missed measured ones by 0.5 eV on average, and was about as often too wide as too narrow.", "r²SCAN+U can choose the wrong magnetic order, or give one to a crystal that really has none.", "With a U, an order of the d orbitals can distort a crystal far more than it really does."], "caution": "Some of these results are doubtful; see the notes after them.", "structure": {"cell": {"a": 4.857, "b": 5.493, "c": 9.395, "alpha": 90.08, "beta": 90.67, "gamma": 90.04}, "sites": [["Ba", "1a", 0, 0, 0], ["Sr", "1a", 0.012, 0.5001, 0.5017], ["Sr", "1a", 0.5037, 0.4987, 0.1692], ["Sr", "1a", 0.5166, 0.9993, 0.6674], ["Co", "1a", 0.1764, 0.4996, 0.8305], ["Co", "1a", 0.3529, 0.9996, 0.3406], ["Co", "1a", 0.6764, 0.4997, 0.8301], ["Co", "1a", 0.8534, 0.9999, 0.3404], ["O", "1a", 0.0954, 0.2273, 0.2662], ["O", "1a", 0.1058, 0.7722, 0.2661], ["O", "1a", 0.1191, 0, 0.4922], ["O", "1a", 0.4083, 0.4997, 0.6797], ["O", "1a", 0.4327, 0.7234, 0.908], ["O", "1a", 0.4354, 0.2757, 0.9077], ["O", "1a", 0.5892, 0.0004, 0.1886], ["O", "1a", 0.6084, 0.2252, 0.4153], ["O", "1a", 0.6175, 0.7742, 0.4149], ["O", "1a", 0.9144, 0.7223, 0.752], ["O", "1a", 0.9173, 0.2769, 0.7519], ["O", "1a", 0.9367, 0.5, 0.9827]], "relaxed_in": "r²SCAN+U (U = 2.3 eV on Co)", "starting_structure": "a calculated one from the Alexandria database"}, "values": {"neel_temperature_K": 8.6, "mean_field_temperature_K": 19, "curie_weiss_temperature_K": -11, "model_keeps_the_order": true, "magnon_bandwidth_meV": 14, "fastest_magnon_speed_km_per_s": 3.5, "mean_spins_with_what_they_induce_μB": {"Co4": 1.0, "Co2": 1.0, "Co3": 1.0, "Co1": 1.0}, "chief_couplings": [{"pair": "Co4–Co2", "distance_Å": 2.43, "neighbours": 1, "spins": "opposed", "J_meV": -1.56}, {"pair": "Co4–Co2", "distance_Å": 2.43, "neighbours": 1, "spins": "opposed", "J_meV": -0.77}, {"pair": "Co3–Co1", "distance_Å": 2.43, "neighbours": 1, "spins": "opposed", "J_meV": -1.54}, {"pair": "Co3–Co1", "distance_Å": 2.43, "neighbours": 1, "spins": "opposed", "J_meV": -1.18}, {"pair": "Co4–Co4", "distance_Å": 4.86, "neighbours": 2, "spins": "parallel", "J_meV": 0.58}, {"pair": "Co4–Co4", "distance_Å": 5.49, "neighbours": 2, "spins": "opposed", "J_meV": -0.37}, {"pair": "Co2–Co2", "distance_Å": 4.86, "neighbours": 2, "spins": "parallel", "J_meV": 0.77}, {"pair": "Co2–Co2", "distance_Å": 5.49, "neighbours": 2, "spins": "opposed", "J_meV": -0.55}, {"pair": "Co1–Co1", "distance_Å": 4.86, "neighbours": 2, "spins": "parallel", "J_meV": 0.85}, {"pair": "Co2–Co1", "distance_Å": 5.43, "neighbours": 1, "spins": "opposed", "J_meV": -0.32}, {"pair": "Co4–Co3", "distance_Å": 5.44, "neighbours": 1, "spins": "opposed", "J_meV": -0.71}, {"pair": "Co4–Co3", "distance_Å": 5.44, "neighbours": 1, "spins": "parallel", "J_meV": -0.3}, {"pair": "Co3–Co3", "distance_Å": 5.49, "neighbours": 2, "spins": "opposed", "J_meV": -0.44}]}, "ground_state": {"method": "r²SCAN+U", "program": "dft", "energy_above_hull_meV_per_atom": 8, "magnetic_order": "antiferromagnetic", "kind_of_order_is_decided_in_this_method": false}, "notes_on_the_results": {"notes": ["They are fitted to E = −Σ J e·e over pairs of unit vectors, so a positive J favours parallel spins. There are 16 couplings, out to 5.6 Å, which take in those of longer bonds. Of the couplings, 3 are too small to tell from none, and taken as none. The fit has no separate term for 8 bonds within that reach, the shortest at 5.49 Å, so their couplings are either missing or taken in by others. The fit misses the energies by 0.08 meV per spin, where those energies span 3.8 meV per spin. So large a misfit could hide weak couplings that matter, so the results are rough.", "All of one atom's couplings add up to: Co4 +4.65, Co2 +5.29, Co3 +4.02, Co1 +4.75 meV. In such a sum each counts as positive where it favours this order. In the model, parallel spins lie 3.7 meV per spin above this order, with the structure held.", "In the model this order is stable against every small turn, so no spiral, canting or other order lies lower.", "In one direction its order has next to no stiffness, since its layers or chains are hardly coupled or since couplings cancel, and a lone layer or chain of such spins never quite orders. So the Monte Carlo's figure is only an estimate: the temperature at which the order spreads across the finite sample that was simulated, or across one of its layers. Whether and where the real crystal orders would depend on its anisotropy and on quantum fluctuations, which are left out.", "The magnons are from linear spin-wave theory without anisotropy. The long waves' speed in the slowest direction couldn't be settled.", "The remaining notes are on the crystal's structure and ground state.", "The crystal's structure is within 0.1 Å of space group Pm.", "The crystal's relaxation began in space group Pm with 20 atoms in the primitive cell, and didn't keep that symmetry.", "The magnetic order is undecided, since the lowest states are too close to rank with confidence."]}, "run_times": {"this_property": ["r²SCAN+U single point, 23 runs (spin-polarised): from 33 s (40 atoms, 24 k-points) to 3.9 min (80 atoms, 18 k-points) on 16 vCPUs (AMD EPYC), summing to 44 min.", "UppASD, classical Heisenberg Monte Carlo temperature scan with the model's ground state and spin waves (8 spins and 26 couplings per cell, supercells of some thousands of spins): 44 s on 16 vCPUs (AMD EPYC).", "Together these used 12 vCPU-hours."]}}